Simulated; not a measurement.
{"material": "amorphous As₁₈Se₄₃S₃₉", "family": "selector and phase-change alloys", "design": {"base": "Se", "second": "As", "second_percent": 18, "third": "S", "third_percent": 39, "fourth": null, "fourth_percent": 0}, "nominal_atomic_percent": {"As": 18.0, "S": 39.0, "Se": 43.0}, "method": "One cell of this glass, which learned potentials quenched from the melt and DFT then relaxed. One cell's values scatter about the glass's. The melts were cooled under a load, which was chosen to bring six trial glasses near their measured densities. So fast a quench leaves more disorder than a real glass has, and the composition may really crystallise or unmix. VASP then calculated the cells in r²SCAN+rVV10 at one k-point, without spin. A cell counts as relaxed if no force is over 0.15 eV/Å. A learned potential proposes how the ions follow a strain or a field, and directions in which it slides are pinned. That can leave one cell's modulus a fifth too high. The moduli are Voigt's averages, an upper bound. Neighbours are counted within 0.4 Å of the sum of their covalent radii but not across four-membered rings, and their means are over the atoms. The mean bond length averages each kind of bond's median. The formation energy is from the elements' crystals and molecules, whose runs had their own cutoff and k-meshes, with no correction. The electrons' responses are plain r²SCAN's. The spectrum is of independent electrons on a finer mesh, with the empty bands raised by HSE06's shift. Tauc's line is fitted where α is 100,000 to 400,000 per cm. The index is at 1550 nm, from that spectrum alone. The index leaves out the defects' absorption, below the Tauc gap or under 0.25 eV in r²SCAN. A nearly gapless cell's index can be a fifth from the others'.", "check_against_measurements": {"summary": "Against measurements on chalcogenide films and glasses, this method's mean error, and its root-mean-square error in a change, were: density 3% low and 4% (32 cases, and 1 with no value); Young's modulus 14% low and 20% (32 cases); index 7% high and 11% (18 cases); dielectric constant κ 4% high and 24% (8 cases, and 2 with no value); Tauc gap 22% low and 29% (27 cases). Over amorphous materials of all sorts, they were 1% high and 2% for 50 bond lengths, and 1% high and 13% for 53 coordination numbers. Between like materials the Tauc gap did no better than predicting no change. There were too few cases to judge dielectric constant κ. No formation energy or thermal conductivity was compared.", "properties": {"density": {"bar": "met", "least_change_taken_as_resolved": "10%"}, "Young's modulus": {"bar": "missed, with an error in a change of 20%, against a bar of 13% and 44% for predicting no change", "least_change_taken_as_resolved": "22%"}, "refractive index": {"bar": "missed, with an error in a change of 11%, against a bar of 3.5% and 22% for predicting no change", "least_change_taken_as_resolved": "13%"}, "mean bond length": {"bar": "missed, with an error in a change of 2.7% among films, against a bar of 2% and 22% for predicting no change", "least_change_taken_as_resolved": "4%"}, "mean coordination number": {"bar": "missed, with an error in a change of 13% (15% among films), against a bar of 10% and 69% for predicting no change", "least_change_taken_as_resolved": "17%"}}, "failed": {"Tauc gap, between like materials": "an error in a change of 29%, against a bar of 9% and 24% for predicting no change"}}, "atoms_in_the_cell": {"As": 18, "S": 39, "Se": 43}, "density_g_per_cm3": 3.476, "youngs_modulus_gpa": 13.059, "mean_coordination": 2.18, "mean_bond_length_angstrom": 2.288, "formation_energy_ev_per_atom": 0.04, "bulk_modulus_gpa": 11.833, "shear_modulus_gpa": 4.961, "failures": [], "structure_from_the_learned_potential": {"cubic_cell_side_angstrom": 14.206, "positions_angstrom": {"As": [[4.494, 2.881, 0.861], [9.804, 7.33, 6.309], [13.791, 13.376, 5.828], [4.495, 3.242, 9.87], [11.723, 12.893, 10.501], [9.334, 13.208, 7.311], [8.072, 9.591, 4.87], [6.342, 11.968, 13.629], [8.053, 4.026, 2.322], [9.316, 0.482, 11.459], [1.894, 6.318, 7.408], [5.388, 6.168, 10.355], [11.287, 3.688, 2.086], [13.861, 8.304, 11.269], [0.744, 2.128, 6.344], [0.761, 11.753, 11.098], [1.954, 12.645, 3.656], [6.91, 3.69, 7.197]], "S": [[3.402, 2.145, 3.68], [10.987, 4.842, 4.023], [11.99, 7.851, 6.724], [7.991, 5.016, 8.767], [7.338, 13.0, 6.167], [8.756, 11.978, 9.134], [13.381, 9.517, 3.922], [9.215, 9.645, 11.754], [10.071, 0.316, 1.481], [12.268, 6.763, 8.429], [8.718, 5.324, 13.335], [13.503, 3.839, 2.459], [0.155, 10.52, 2.474], [2.753, 3.998, 3.419], [10.413, 12.935, 12.348], [3.104, 4.571, 1.38], [6.24, 8.287, 10.557], [3.262, 6.789, 10.915], [5.027, 12.066, 8.999], [0.705, 5.358, 5.706], [5.881, 13.286, 1.228], [3.887, 5.252, 6.987], [2.156, 10.473, 3.046], [1.917, 8.112, 5.953], [10.288, 3.362, 7.235], [13.612, 3.987, 6.495], [6.541, 7.937, 4.395], [11.69, 13.1, 5.027], [8.933, 4.673, 4.293], [4.542, 11.161, 10.728], [8.661, 2.225, 6.786], [8.573, 9.128, 7.042], [4.019, 13.048, 4.536], [10.755, 5.443, 12.949], [4.803, 8.963, 4.151], [2.152, 9.319, 13.822], [10.904, 0.74, 9.874], [11.498, 13.069, 1.278], [1.128, 7.155, 2.382]], "Se": [[10.781, 11.229, 2.277], [1.077, 9.048, 9.45], [10.623, 1.614, 3.191], [13.296, 7.421, 3.075], [1.431, 1.011, 0.834], [6.905, 12.021, 2.789], [13.807, 13.798, 11.386], [0.565, 4.493, 11.428], [6.003, 4.497, 3.545], [9.015, 10.298, 1.026], [7.605, 13.509, 10.212], [3.087, 1.65, 13.52], [14.135, 1.038, 4.333], [8.376, 6.123, 1.157], [11.748, 8.145, 10.075], [8.118, 13.523, 4.136], [2.949, 12.382, 8.03], [5.889, 1.909, 8.459], [14.158, 3.781, 0.304], [11.401, 3.501, 12.153], [1.073, 7.499, 0.161], [10.769, 11.514, 6.287], [2.735, 4.965, 12.123], [12.578, 2.214, 13.768], [0.007, 11.046, 8.899], [5.74, 9.815, 0.505], [3.395, 14.014, 6.449], [5.642, 2.374, 4.417], [10.116, 8.883, 13.63], [5.22, 6.712, 7.985], [2.115, 12.993, 1.27], [4.256, 8.752, 13.267], [5.978, 2.565, 11.666], [9.861, 8.216, 4.067], [9.769, 3.831, 9.341], [13.627, 0.696, 7.739], [2.607, 1.709, 9.957], [8.467, 7.988, 10.52], [4.299, 12.599, 12.44], [1.032, 3.312, 9.398], [13.315, 10.415, 12.281], [3.751, 9.312, 6.088], [5.673, 4.163, 13.386]]}}, "structure_relaxed_by_dft": {"cubic_cell_side_angstrom": 14.2, "positions_angstrom": {"As": [[3.94, 2.263, 0.622], [10.176, 7.368, 6.198], [13.463, 13.436, 5.798], [5.062, 2.859, 10.037], [12.149, 12.745, 10.462], [9.094, 13.112, 7.614], [8.104, 9.56, 5.088], [6.069, 12.069, 14.099], [7.555, 4.338, 2.388], [9.784, 0.167, 11.87], [2.039, 6.335, 7.275], [5.578, 6.174, 10.303], [11.003, 3.759, 1.868], [14.102, 8.233, 11.186], [0.674, 2.141, 6.413], [1.102, 11.631, 10.884], [1.894, 12.678, 3.706], [7.033, 3.616, 7.234]], "S": [[3.118, 2.228, 3.77], [10.678, 5.426, 3.381], [12.297, 7.976, 6.734], [8.525, 4.83, 8.445], [7.061, 12.687, 6.569], [8.881, 11.786, 9.457], [13.358, 9.636, 3.582], [9.389, 9.626, 11.858], [9.153, 0.814, 2.045], [12.429, 6.767, 8.391], [8.202, 5.59, 13.374], [13.2, 4.13, 2.125], [0.275, 10.573, 2.197], [2.596, 4.028, 3.225], [11.028, 12.561, 12.414], [3.163, 4.303, 1.165], [6.43, 8.298, 10.424], [3.414, 6.713, 10.87], [5.194, 12.663, 9.45], [0.807, 5.292, 5.65], [5.345, 13.028, 1.868], [4.093, 5.398, 6.854], [2.216, 10.552, 2.945], [1.96, 8.115, 5.808], [10.345, 2.969, 6.572], [13.643, 4.077, 6.564], [6.596, 7.863, 4.546], [11.309, 13.376, 5.156], [8.854, 4.949, 4.156], [4.87, 11.355, 10.955], [8.52, 2.148, 6.202], [8.774, 8.94, 7.165], [3.91, 13.183, 4.704], [10.284, 5.781, 13.175], [4.913, 8.948, 4.152], [2.319, 9.157, 13.755], [11.066, 0.524, 10.045], [10.228, 13.714, 0.886], [1.274, 7.165, 2.425]], "Se": [[10.588, 11.824, 1.995], [1.292, 8.922, 9.323], [10.695, 1.807, 3.277], [13.366, 7.465, 2.882], [0.959, 1.093, 0.892], [6.815, 11.919, 3.169], [0.04, 13.721, 11.263], [0.765, 4.331, 10.813], [5.786, 4.596, 4.036], [8.941, 10.336, 1.221], [7.905, 13.189, 10.833], [2.273, 1.544, 13.187], [14.009, 1.1, 4.36], [7.651, 6.406, 1.13], [11.948, 8.135, 10.065], [7.696, 13.582, 4.612], [3.228, 12.278, 8.272], [6.562, 1.692, 8.596], [13.918, 3.841, 14.187], [11.033, 4.131, 11.972], [1.397, 7.269, 0.202], [10.58, 11.644, 6.351], [2.654, 4.948, 11.999], [12.239, 2.511, 13.3], [0.249, 10.918, 8.706], [5.777, 9.707, 0.651], [3.145, 13.956, 6.663], [5.432, 2.33, 4.309], [10.092, 8.959, 13.873], [5.377, 6.827, 7.958], [2.082, 13.233, 1.34], [4.439, 8.715, 13.243], [6.325, 2.055, 11.922], [10.06, 8.567, 4.097], [10.173, 3.361, 8.727], [13.575, 0.677, 7.776], [3.076, 1.441, 9.94], [8.641, 7.97, 10.646], [4.048, 12.4, 12.801], [1.795, 3.141, 9.011], [13.631, 10.377, 12.179], [3.749, 9.367, 6.004], [5.597, 3.532, 13.592]]}}, "run_times": ["melt and quench on a learned NEP in LAMMPS, and an anneal on PET-MAD-S 1.6, 6 runs (100 atoms): 777 to 1,168 s each on 4 vCPUs (AMD EPYC, Intel Xeon).", "r²SCAN+rVV10 relaxation in VASP, 6 runs (100 atoms): 683 to 1,436 s each on 16 vCPUs (AMD EPYC).", "r²SCAN response to a field in VASP, 2 runs (100 atoms): 1,582 to 2,156 s each on 16 vCPUs (AMD EPYC, Intel Xeon).", "r²SCAN+rVV10 force constants in VASP, 2 runs (100 atoms): 381 to 795 s each on 16 vCPUs (AMD EPYC, Intel Xeon).", "r²SCAN+rVV10 elastic constants in VASP, 6 runs (100 atoms): 719 to 1,102 s each on 16 vCPUs (AMD EPYC, Intel Xeon).", "HSE06 levels in VASP, 4 runs (100 atoms): 162 to 1,691 s each on 16 vCPUs (AMD EPYC, Intel Xeon).", "r²SCAN optical spectrum in VASP, 4 runs (100 atoms): 502 to 792 s each on 16 vCPUs (AMD EPYC, Intel Xeon).", "r²SCAN response to a field in VASP, with no result, 2 runs: 100 to 162 s each on 16 vCPUs (AMD EPYC)."]}